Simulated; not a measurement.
{"formula": "Ge3SeS2", "space_group": "P2_1/m", "property": "self-trapping of a carrier as a small polaron", "of": {"carrier": "hole"}, "method": {"name": "r²SCAN+rVV10 supercell at one k-point, searched from several distortions in PBEsol, with the carrier's self-interaction avoided by taking its energy from an orbital of the distorted, neutral cell and its forces from a run with a twentieth of it", "program": "VASP 6.6.1, with our DFT code for the permittivities", "known_error": "In 34 cases in oxides and halides, of which only three were free holes, it agreed with measurement on whether a carrier traps itself."}, "notes": ["Only a few of the crystal's bonds and sites were distorted, so a trap elsewhere isn't ruled out."], "caution": "The crystal's structure or ground state is in some doubt; see the notes after the results.", "structure": {"cell": {"a": 5.785, "b": 3.664, "c": 12.435, "beta": 98.87}, "sites": [["Ge", "2e", 0.1215, 0.25, 0.1519], ["Ge", "2e", 0.255, 0.25, 0.4931], ["Ge", "2e", 0.3393, 0.25, 0.8312], ["Se", "2e", 0.5227, 0.25, 0.2841], ["S", "2e", 0.7333, 0.25, 0.9491], ["S", "2e", 0.9478, 0.25, 0.6117]], "relaxed_in": "r²SCAN+rVV10", "starting_structure": "a calculated one from the Alexandria database"}, "values": {"trapping_energy_eV": 0.0}, "ground_state": {"method": "r²SCAN+rVV10", "program": "our DFT code", "energy_above_hull_meV_per_atom": 64, "magnetic_order": "none"}, "notes_on_the_results": {"notes": ["The supercell has 72 atoms, and its images lie 11.6 Å apart. In that cell, at one mean-value k-point, away from Γ, VASP relaxed six starting distortions with PBEsol, in which none bound the hole, and then the likeliest of them with r²SCAN+rVV10. In r²SCAN+rVV10, at that k-point, the undistorted cell's highest filled orbital is 35% on Ge, 34% on S and 30% on Se, counting only what lies within spheres about the atoms.", "No self-trapped hole was found. From the likeliest starting structure it spread too far to count as localised in both functionals, even when the forces that it exerts on the atoms were artificially increased. So the trapping energy is given as 0. A large polaron, wider than the cell, isn't ruled out.", "A starting distortion around a single atom was calculated for S, Ge and Se. A lower state may have been missed, since the starting structures covered one of the three sites of Ge.", "The remaining notes are on the crystal's structure and ground state.", "At its size, the gap in r²SCAN+rVV10 is typically 20 to 40% too narrow, by our tests, and can be under half the real one."]}, "run_times": {"this_property": ["Our DFT code, r²SCAN single point, 2 runs (12 atoms): 9 s (40 k-points) and 20 s (144 k-points) on 4 vCPUs (AMD EPYC).", "Our DFT code, r²SCAN single point with band energies (12 atoms, 100 k-points, bands at 148 k-points): 15 s on 16 vCPUs (AMD EPYC).", "Our DFT code, r²SCAN single point with band energies, 2 runs (12 atoms, 100 k-points): 17 s (bands at 22 k-points) and 17 s (bands at 30 k-points) on 4 vCPUs (AMD EPYC).", "Our DFT code, r²SCAN DFPT Γ-point phonons, permittivity and Born charges with their ground state (12 atoms, 100 k-points, further k-points of its own for the field's response): 1.7 min on 16 vCPUs (AMD EPYC)."]}}